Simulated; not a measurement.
{"formula": "AgGeS2", "space_group": "Pmn2_1", "property": "plasma frequency and Fermi velocity", "method": {"name": "r²SCAN", "program": "The DFT code and BoltzTraP2 26.3.1", "known_error": "In our tests on 28 metals, its plasma frequencies missed the measured ones by 13% in the median and were mostly too high, most of all in the magnets Fe and FeSn, at 1.7 and 2.6 times the measured."}, "notes": ["BoltzTraP2 interpolated the bands from 520 irreducible k-points. The sums over the Fermi surface are at 300 K, without spin–orbit coupling. The plasma frequency is Drude's, unscreened. All electrons are taken to have one mean free path λ, which isn't calculated. Correlations that make electrons heavier are left out."], "caution": "Some of these results are doubtful; see the notes after them.", "structure": {"cell": {"a": 4.599, "b": 7.827, "c": 4.834}, "sites": [["Ag", "2a", 0, 0.1326, 0], ["Ge", "2a", 0, 0.6204, 0.0307], ["S", "2a", 0, 0.392, 0.3576], ["S", "2a", 0, 0.8546, 0.2871]], "relaxed_in": "r²SCAN", "starting_structure": "a calculated one from the Alexandria database"}, "values": {"plasma_frequency_eV": 3.32, "rms_fermi_velocity_1e5_m_per_s": 6.88, "resistivity_times_mean_free_path_1e-16_ohm_m2": 35.5, "lowest_plasma_frequency_eV": 0.41, "highest_plasma_frequency_eV": 5.66, "resistivity_times_mean_free_path_along_best_axis_1e-16_ohm_m2": 12.5, "resistivity_times_mean_free_path_along_worst_axis_1e-16_ohm_m2": 888}, "ground_state": {"method": "r²SCAN", "program": "dft", "energy_above_hull_meV_per_atom": 104, "magnetic_order": "none"}, "notes_on_the_results": {"notes": ["The plasma frequency is 5.66 eV along a, 0.89 along c and 0.41 along b, with a root mean square of 3.32. On their own k-mesh, these sums have 0.19 states per eV and atom at the Fermi level.", "The resistivity times λ is 12.5 × 10⁻¹⁶ Ω m² along a, 302 along c and 888 along b, with a harmonic mean of 35.5.", "Its free electrons move almost only along one direction. Such a metal often opens a gap by a Peierls distortion, which needs a larger cell or less symmetry than the relaxation allows."]}, "run_times": {"this_property": ["r²SCAN single point with band energies (8 atoms, 240 k-points, bands at 90 k-points): 27 s on 4 vCPUs (AMD EPYC).", "r²SCAN single point with band energies, 4 runs (8 atoms, 240 k-points): from 10 s (bands at 208 k-points) to 16 s (bands at 520 k-points) on 16 vCPUs (AMD EPYC), summing to 54 s.", "BoltzTraP2, band interpolation and Boltzmann transport, 3 runs (8 atoms, 2 bands): from 4 s (90 irreducible k-points) to 4 s (520 irreducible k-points) on 4 vCPUs (AMD EPYC), summing to 12 s.", "Together these used 17 vCPU-minutes."]}}